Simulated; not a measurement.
{"formula": "NaSrTiF6", "space_group": "P2_12_12_1", "property": "orbital make-up of the electronic states", "method": {"name": "r²SCAN+U (U = 1.4 eV on Ti), with Löwdin's projections of the states", "program": "our DFT code", "known_error": "In our tests on eleven compounds of Cr to Ni, VASP's U, which acts on other orbitals than our DFT code's, gave the d states 1 to 9 points more of the valence edge, in one made the lowest empty state another band's, and moved the d states' centre up by up to 0.4 eV and the anion's p down by up to 0.6 in the five where those were compared, while another choice of orbitals often changes a share by 10 to 60% of itself."}, "notes": ["Our DFT code projects the states on free atoms' orbitals, made orthogonal by Löwdin's method, and our own script averages over energy, so counts and shares are approximate.", "A shell's centre is the mean energy of the middle 80% of its filled states, over all its element's atoms, and its marks are the means around their 10% and 90% points. Its count includes its share of the bonds, so a formally empty shell has one too.", "What a shell has below the lowest energy that is counted, as in the 2s bands of N, O and F, is left out, so its count can be short.", "Energies are from the valence-band top, and states are counted down to −12 eV. A shell may have gaps between its marks, so its centre is a mean and needn't be a level. Weight in a distant band can pull a mark far out, and the centre too.", "The U lowers the filled states of the shell that it acts on and raises the empty ones, so these figures depend on its size.", "The shares of the highest filled and the lowest empty state are means over any states that are degenerate with them. Those within 0.3 eV can differ, since a flatter band nearby can outweigh that state.", "The rest of the states lies in shells that aren't named, such as most elements' outer s, or in no orbital, as between the atoms. Most metals' empty p shells aren't projected on, so their neighbours' counts and shares take in part of that weight.", "The empty d shell of Sr is projected on for the shares, and not for the counts.", "The d shell of Sr is wide enough to take in part of the neighbours' states, so its weight in the filled states can be too high.", "The remaining notes are on the crystal's structure and ground state.", "In our tests on five chlorides and bromides, the gap in r²SCAN with a U was up to 1.5 eV too narrow. We have tested no fluoride, whose gap may be several eV too narrow.", "r²SCAN+U can choose the wrong magnetic order, or give one to a crystal that really has none.", "A U can give moments to a compound with one d electron that really has none, as it does the metal SrVO₃, and VO₂, whose ions really pair."], "caution": "The crystal's structure or ground state is in some doubt; see the notes after the results.", "values": {"filled_shells": {"Ti 3d": {"electrons_per_atom": 1.9, "centre_eV": -3.65, "lower_mark_eV": -6.7, "upper_mark_eV": 0.0}, "F 2p": {"electrons_per_atom": 5.7, "centre_eV": -5.62, "lower_mark_eV": -6.6, "upper_mark_eV": -4.8}}, "shares_within_0.3_eV_of_the_valence_band_top_percent": {"Ti 3d": 84, "F 2p": 14, "the rest": 1}, "shares_within_0.3_eV_of_the_conduction_band_bottom_percent": {"Ti 3d": 89, "F 2p": 9, "the rest": 2}, "shares_of_the_highest_filled_state_percent": {"Ti 3d": 84, "F 2p": 14, "the rest": 2}, "shares_of_the_lowest_empty_state_percent": {"Ti 3d": 90, "F 2p": 8, "Sr 4d": 1, "the rest": 2}, "other_spins_edge_below_the_valence_band_top_eV": 4.56, "other_spins_edge_above_the_conduction_band_bottom_eV": 0.65, "top_and_bottom_have_opposite_spins": false}, "structure": {"cell": {"a": 5.454, "b": 9.525, "c": 10.226}, "sites": [["Na", "4a", 0.0498, 0.1494, 0.0825], ["Sr", "4a", 0.008, 0.6898, 0.8251], ["Ti", "4a", 0.0333, 0.4948, 0.1278], ["F", "4a", 0.1456, 0.9991, 0.5347], ["F", "4a", 0.1682, 0.8281, 0.3231], ["F", "4a", 0.2029, 0.647, 0.5914], ["F", "4a", 0.221, 0.1179, 0.2912], ["F", "4a", 0.2032, 0.5089, 0.2943], ["F", "4a", 0.2132, 0.6627, 0.0509]], "relaxed_in": "r²SCAN+U (U = 1.4 eV on Ti)", "starting_structure": "a calculated one from the Materials Project"}, "ground_state": {"method": "r²SCAN+U", "program": "our DFT code", "energy_above_hull_meV_per_atom": 14, "magnetic_order": "ferromagnetic", "kind_of_order_is_decided_in_this_method": false}, "notes_on_the_results": {"notes": ["The remaining notes are on the crystal's structure and ground state.", "The magnetic order is undecided, since the lowest states are too close to rank with confidence.", "The electrons with a U may settle in several states, and this is the lowest that a search found in this cell."]}, "run_times": {"this_property": ["Our DFT code, r²SCAN+U single point with density of states, 2 runs (36 atoms, 45 k-points, 360-point k-mesh for the density of states, spin-polarised): 7.5 to 9.6 min each on 16 vCPUs (Intel Xeon).", "Of these, the runs added for the analysis of the shells (methods run: r²SCAN+U) used 2.0 vCPU-hours.", "Of these, the runs added for the analysis of the band edges (methods run: r²SCAN+U) used 2.6 vCPU-hours.", "A calculation may also rest on runs that weren't added for it."]}}